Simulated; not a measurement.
{"film": "amorphous In–Zn oxide (In:Zn = 1:2)", "atoms_in_a_cell": {"In": 24, "Zn": 48, "O": 84}, "method": "Plane-wave PAW calculations in our DFT code, on periodic amorphous cells of about 72 metal atoms, which a learned potential quenched and r²SCAN relaxed. The other methods are single points there, and the nuclei are at rest. DD-PBE0 has 1/ε∞ of exact exchange, and HISS is a double range-separated hybrid. DD-RSH-CAM has Thomas and Fermi's range here, counting the d shells, which isn't fitted to ε(q) as the published method's is. In the gaps that share is 0.249 and that range 1.29 Å⁻¹, while for ε∞ DD-PBE0's share is 1.11 over r²SCAN's ε∞ of the cell. The structures are from the one k-point (¼, ¼, ¼), and the levels and masses from a 2×2×2 mesh that includes Γ. Permittivities are by perturbation theory, with the field on a shifted 2×2×2 mesh. The middle of the smooth cutoff is at 540 eV, or 510 in the hybrids and 570 in TASK, and the ageing's trials were at 330.", "film's_making": "The film is modelled by 7 cubic, periodic and stoichiometric cells of 156 atoms, with no surface and no hydrogen of their own. A learned potential cooled each from a melt, at 10 K/ps from 1,900 to 700 K, at no pressure. 1 more of this film's cells was dropped for beginning to crystallise. r²SCAN relaxed the cells to zero pressure, though a cube keeps a shear stress of about 1 GPa, and aged them: it put a vacancy (neutral, and +2) or a proton at each O, or a hydride beside each metal atom, relaxed, undid that and relaxed again, and kept any form that was over 0.04 eV lower with no O–O or metal–metal bond. A wider search can still find lower ones. A sputtered or ALD film isn't made so, and its structure may differ.", "definitions": "The gap is from the highest filled level to the lowest empty one. The former is a localised tail state, so it isn't a Tauc gap. An edge's zero is the electrostatic potential within 0.5 Å of the O nuclei, less the free atom's, as a mean. It depends on the PAW datasets, so only changes between films in one method mean anything. Those aren't band offsets, since the zero moves with O's neighbours, as a core level does. The mass is the mean of three at the conduction band's minimum, with no carriers. The ions' part is harmonic and at fixed strain, and one soft mode can raise it greatly, so a film's is its cells' median. A metal atom is bonded to each O within 2.65 Å for In, 2.4 for Ga and 2.5 for Zn. The number of atoms that a state is spread over is the inverse of the sum of their shares' squares. Bragg strength is the mean of the three largest |⟨exp(ik·r)⟩|², and crystal-like atoms are counted by Steinhardt's q₆, each for the more ordered of the cations and the anions. A cell that passed 0.35 or 25% was dropped.", "known_errors": "In one cell of InGaZnO₄, Γ alone gave gaps within 0.05 eV (1.1%) of this mesh's in r²SCAN, TASK, HSE06, PBE0, DD-RSH-CAM and G₀W₀, and finer meshes raised r²SCAN's ε∞ by 0.4%. G₀W₀'s gap there, at Γ, was 21% wider from HSE06 than from r²SCAN. Before any ageing, eight cells of InGaZnO₄ that were three times as large had mean gaps at Γ 11 ± 4% narrower in r²SCAN and 7 ± 2% in HSE06 than eight of this size (with standard errors). So the gap isn't converged in size, probably since a larger cell holds a deeper tail state. In r²SCAN those cells were 1.3 ± 0.8% denser, and their mean bonds 0.1 to 0.2% longer. For ten cells drawn at random across the films, r²SCAN in VASP (at 600 eV, with its own PAW datasets) gave gaps at Γ 1.2 to 2.7% narrower than our DFT code's, and pressures of 0.8 to 1.1 GPa, which our DFT code's stiffnesses turn into 0.8 to 1.2% more volume. With harder datasets, at 750 eV and Γ alone, one of them had −0.6 GPa.", "lab_check": "Against measured films, r²SCAN's densities of InGaZnO₄, In₂O₃ and Ga₂O₃ were 2.3% off and the peaks of six bond lengths 0.9% (root mean squares), within our bars of 5 and 2%. Ten measured gaps, of eight compositions from In:Ga:Zn 1:0:1 to Ga₂O₃, were compared with the nearest of ours. On average HSE06's were 21% too narrow, which misses our bar of 15%, r²SCAN's 56%, TASK's 25% and those of G₀W₀ on r²SCAN 6%, while HISS's were 8% too wide, DD-PBE0's 9% and DD-RSH-CAM's 34%. A measured gap is an extrapolated onset, which leaves out the tail states that set these. HSE06's changes with composition were off by 18% of the measured changes (0.14 eV), within our bar of 50%. With no bar set, for InGaZnO₄ and Ga₂O₃ the root of DD-PBE0's ε∞ was 3 to 5% under the refractive index at 620 to 980 nm, and that ε∞ with the ions' part was 1 and 10% over the static permittivity. The masses and edges weren't checked.", "network_in_r²SCAN": {"percent_of_atoms_by_their_number_of_bonds": {"In": {"4": 3, "5": 45, "6": 51, "7": 1}, "Zn": {"3": 2, "4": 82, "5": 16, "6": 0}, "O": {"3": 11, "4": 85, "5": 4}}, "bonds'_quartiles_Å": {"In–O": [2.115, 2.168, 2.226], "Zn–O": [1.952, 1.989, 2.039]}, "percent_of_linked_polyhedra_that_share": {"a corner": 81, "an edge": 19, "a face": 0}, "radius_of_a_cell's_widest_void_to_the_nuclei_Å": 2.5, "Bragg_strength": 0.24, "percent_of_crystal-like_atoms": 10, "mean_Bader_charges_e": {"In": 1.92, "Zn": 1.29, "O": -1.28}}, "edge_states_in_HSE06": {"highest_filled": {"atoms_that_it_is_spread_over": 13, "percent_on": {"In": 1, "Zn": 17, "O": 82}}, "lowest_empty": {"atoms_that_it_is_spread_over": 144, "percent_on": {"In": 22, "Zn": 31, "O": 47}}}, "warnings_on_these_values": ["permittivities: soft_polar_mode (in 6 of 7 cells)", "G₀W₀ on r²SCAN: gw_unconverged_gap (in 1 of 7 cells)"], "values": {"gap, in eV": {"mean": {"r²SCAN": 0.94, "TASK": 1.81, "HSE06": 2.04, "HISS": 2.94, "DD-PBE0": 2.72, "DD-RSH-CAM": 3.55, "G₀W₀ on r²SCAN": 2.34}, "standard_deviation_over_cells": {"r²SCAN": 0.09, "TASK": 0.11, "HSE06": 0.09, "HISS": 0.09, "DD-PBE0": 0.09, "DD-RSH-CAM": 0.09, "G₀W₀ on r²SCAN": 0.1}}, "valence edge against a reference at the O atoms, in eV": {"mean": {"r²SCAN": -10.1, "TASK": -10.6, "HSE06": -10.94, "HISS": -11.96, "DD-PBE0": -11.34, "DD-RSH-CAM": -12.21}, "standard_deviation_over_cells": {"r²SCAN": 0.07, "TASK": 0.08, "HSE06": 0.07, "HISS": 0.07, "DD-PBE0": 0.07, "DD-RSH-CAM": 0.07}}, "conduction edge against a reference at the O atoms, in eV": {"mean": {"r²SCAN": -9.15, "TASK": -8.79, "HSE06": -8.9, "HISS": -9.02, "DD-PBE0": -8.62, "DD-RSH-CAM": -8.66}, "standard_deviation_over_cells": {"r²SCAN": 0.02, "TASK": 0.04, "HSE06": 0.02, "HISS": 0.02, "DD-PBE0": 0.03, "DD-RSH-CAM": 0.03}}, "electron's effective mass, in m₀": {"mean": {"r²SCAN": 0.193, "TASK": 0.251, "HSE06": 0.23}, "standard_deviation_over_cells": {"r²SCAN": 0.004, "TASK": 0.005, "HSE06": 0.004}}, "optical permittivity ε∞": {"mean": {"r²SCAN": 4.55, "DD-PBE0": 4.01}, "standard_deviation_over_cells": {"r²SCAN": 0.06, "DD-PBE0": 0.06}}, "ions' part of the static permittivity": {"median": {"r²SCAN": 10.1}, "standard_deviation_over_cells": {"r²SCAN": 2.2}}, "density, in g/cm³": {"mean": {"r²SCAN": 6.17}, "standard_deviation_over_cells": {"r²SCAN": 0.09}}, "mean In–O bond, in Å": {"mean": {"r²SCAN": 2.184}, "standard_deviation_over_cells": {"r²SCAN": 0.008}}, "mean Zn–O bond, in Å": {"mean": {"r²SCAN": 2.006}, "standard_deviation_over_cells": {"r²SCAN": 0.005}}, "mean number of bonds of In": {"mean": {"r²SCAN": 5.49}, "standard_deviation_over_cells": {"r²SCAN": 0.12}}, "mean number of bonds of Zn": {"mean": {"r²SCAN": 4.14}, "standard_deviation_over_cells": {"r²SCAN": 0.03}}, "mean number of bonds of O": {"mean": {"r²SCAN": 3.94}, "standard_deviation_over_cells": {"r²SCAN": 0.05}}}, "ageing_in_r²SCAN": {"trials": 2692, "of_which_lowered_the_cell": 15, "lower_forms_taken": 10, "each_cell's_fall_in_energy_eV": [0.5, 0.07, 0.0, 0.48, 0.44, 0.04, 0.0], "like_trials_afterwards_at_random_sites": 168, "falls_of_over_0.04_eV_in_those": []}, "note_on_the_runs": "A run of the ageing, or of its test, holds dozens to hundreds of relaxations, of which only the longest gives the steps and atoms below. A figure in a warning there is one run's.", "run_times": ["anneals by molecular dynamics, and relaxations with a learned potential, and not DFT, 7 runs (156 atoms): 128 to 1,186 s each on one shared H100.", "r²SCAN relaxation of the atoms and the volume, in our DFT code, 10 runs (156 atoms): 28 to 49 s each on 16 vCPUs (AMD EPYC).", "r²SCAN relaxations that age the cell, in our DFT code, 9 runs (155 to 157 atoms): 17 to 1,214 s each on one H200.", "r²SCAN relaxation of the atoms and the volume, in our DFT code, 2 runs (156 atoms): 8 to 13 s each on one H200.", "permittivities by perturbation theory, in r²SCAN and then DD-PBE0, in our DFT code, 7 runs (156 atoms): 126 to 144 s each on one H200.", "single points in r²SCAN, TASK, HSE06, HISS, DD-PBE0, DD-RSH-CAM, with the search for lower states, in our DFT code, 7 runs (156 atoms): 149 to 157 s each on one H200.", "G₀W₀ on r²SCAN, in our DFT code, 7 runs (156 atoms): 33 to 40 s each on one H200.", "effective masses by perturbation theory, in r²SCAN, TASK and HSE06, in our DFT code, 7 runs (156 atoms): 19 to 25 s each on one H200.", "r²SCAN relaxations that test the cell's ageing, in our DFT code, 7 runs (155 atoms): 73 to 118 s each on one H200."]}